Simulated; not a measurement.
{"formula": "V12WGe3", "space_group": "Pmmm", "property": "relaxed structure and formation energy", "method": {"name": "r²SCAN", "program": "dft", "known_error": "On alloys and other crystals with few anions or none in our tests, it missed measured formation enthalpies by 0.05 eV per atom and volumes by 1.5% on average. Its competing phases and elements may have used any of our builds. Put on one zero, their energies agreed within 0.13 meV per atom in nine of ten, but about one magnetic run in fifty ended in another state."}, "notes": ["A learned potential took the relaxation's first steps, and DFT finished it. No distortion of lower symmetry was looked for, except any that an order of spins or orbitals brings, so the crystal may be unstable against one.", "The values with spin–orbit coupling rest on a further run, with no atom moved. All the others leave it out.", "The hull is built from a list of measured and predicted phases of these elements, in the same method. Most of those were relaxed by a learned potential and then loosely by DFT, which in a few left the potential's cell as it was.", "In our tests the cohesive energies of 22 transition metals missed by 0.4 eV per atom on average, and a compound carries its elements' errors in proportion.", "The states at the Fermi level are averaged over about 0.1 eV.", "A label such as V1 counts that element's sites, in the structure's order.", "The formation energy is relative to bcc V, bcc W and diamond Ge.", "Our list of phases has no other structure of this formula, so none was compared."], "structure": {"cell": {"a": 4.747, "b": 4.777, "c": 9.505}, "sites": [["V", "2i", 0.2525, 0, 0], ["V", "2j", 0.2553, 0, 0.5], ["V", "2r", 0, 0.5, 0.1239], ["V", "2r", 0, 0.5, 0.3742], ["V", "4v", 0.5, 0.2538, 0.2514], ["W", "1f", 0.5, 0.5, 0], ["Ge", "1h", 0.5, 0.5, 0.5], ["Ge", "2q", 0, 0, 0.2515]], "relaxed_in": "r²SCAN", "before_relaxation": {"source": "a guess, made by putting other elements into a known structure and scaling its cell", "space_group": "Pmmm", "cell": {"a": 4.768, "b": 4.788, "c": 9.575}, "sites": [["V", "2i", 0.2511, 0, 0], ["V", "2j", 0.2496, 0, 0.5], ["V", "2r", 0, 0.5, 0.1244], ["V", "2r", 0, 0.5, 0.3726], ["V", "4v", 0.5, 0.2536, 0.251], ["W", "1f", 0.5, 0.5, 0], ["Ge", "1h", 0.5, 0.5, 0.5], ["Ge", "2q", 0, 0, 0.2517]]}}, "values": {"formation_energy_eV_per_atom": -0.292, "energy_above_hull_meV_per_atom": 10, "cohesive_energy_eV_per_atom": 5.02, "band_gap_eV": 0.0, "states_at_fermi_level_per_eV_per_atom": 0.99, "unenhanced_sommerfeld_coefficient_mJ_per_K2_per_mol_of_atoms": 2.34, "density_g_per_cm3": 7.8, "volume_Å3_per_atom": 13.47, "magnetic_order": "none", "formation_energy_with_spin_orbit_eV_per_atom": -0.291, "band_gap_with_spin_orbit_eV": 0.0, "states_at_fermi_level_with_spin_orbit_per_eV_per_atom": 0.99, "dimensions_of_bonding": 3, "is_polar": false, "nearest_neighbours_Å": {"V–V": 2.32, "V–Ge": 2.64, "V–W": 2.65}, "neighbours": {"V1 and V3": "10 V (2 at 2.35 to 2.40 and 8 at 2.91 to 2.93 Å), 2 W at 2.65 to 2.66 Å and 2 Ge at 2.67 to 2.68 Å", "V2 and V4": "10 V (2 at 2.32 to 2.42 and 8 at 2.89 to 2.93 Å) and 4 Ge at 2.65 to 2.66 Å", "V5": "10 V (2 at 2.35 to 2.43 and 8 at 2.89 to 2.93 Å), 3 Ge (1 at 2.64 and 2 at 2.67 Å) and 1 W at 2.66 Å", "W": "12 V (4 at 2.65 and 8 at 2.66 Å) [icosahedron]", "Ge1 and Ge2": "12 V at 2.64 to 2.68 Å [icosahedron]"}, "lowest_mixture_of_other_formulas": [{"formula": "V3Ge", "space_group": "Pm-3n", "share_of_atoms": 0.613, "formation_energy_eV_per_atom": -0.384, "structure_is_from": "the Materials Project"}, {"formula": "V7Ge", "space_group": "Pm-3", "share_of_atoms": 0.275, "formation_energy_eV_per_atom": -0.205, "structure_is_by_analogy": true}, {"formula": "V4W5", "space_group": "C2/m", "share_of_atoms": 0.113, "formation_energy_eV_per_atom": -0.09, "structure_is_from": "OQMD"}], "energy_above_that_mixture_meV_per_atom": 10}, "notes_on_the_results": {"notes": ["No lower state came from starting with parallel or opposed spins."]}, "run_times": {"relaxation_and_ground_state": ["The learned potential PET-OMat, first guess at the structure, which DFT may not use (16 atoms): 8 s on 4 vCPUs (AMD EPYC).", "r²SCAN single point, 3 runs (16 atoms): from 24 s (144 k-points, light settings) to 34 s (48 k-points, spin-polarised) on 4 vCPUs (Intel Xeon), summing to 86 s.", "r²SCAN single point, 19 runs: from 12 s to 64 s (both of those: 16 atoms, 144 k-points, spin-polarised, light settings) on 16 vCPUs (Intel Xeon), summing to 7.5 min.", "r²SCAN relaxation (16 atoms, 180 k-points, 7 steps): 33 s on 16 vCPUs (Intel Xeon).", "r²SCAN single point with band energies (16 atoms, 196 k-points, bands at 195 k-points): 20 s on 16 vCPUs (Intel Xeon).", "r²SCAN single point with density of states (16 atoms, 108 k-points, 864-point k-mesh for the density of states): 16 s on 16 vCPUs (Intel Xeon).", "r²SCAN+SOC single point with density of states (16 atoms, 108 k-points, 864-point k-mesh for the density of states): 95 s on 16 vCPUs (Intel Xeon).", "Together these used 2.8 vCPU-hours."]}}